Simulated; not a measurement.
{"formula": "ZnSO4", "space_group": "F-43m", "property": "second-order optical susceptibility", "method": {"name": "r²SCAN perturbation theory to third order, for the electrons at low frequency with the ions held", "program": "The DFT code, with our own scripts for the figures over directions", "known_error": "In our tests on 17 crystals with gaps over 1.5 eV in r²SCAN, a main entry was typically 15% from the one measured with infrared light and at worst 3 times it, in NaNO₂, and small entries were far rougher."}, "notes": ["The response has local fields but no excitons, and keeps r²SCAN's own gap, which is about 5.3 eV on its k-mesh, though a mesh can miss the band edges.", "d is half of χ⁽²⁾, in Voigt's notation with x, y and z along a, b and c. Symmetry, and Kleinman's at low frequency, gives the entries that aren't listed, and all change sign in the inverted crystal.", "A powder's d is Kurtz and Perry's root mean square over orientations, which ignores phase matching. The largest d is a size, without its sign.", "Miller's ratio is the powder's d over the cube of the mean linear susceptibility.", "A direction in square brackets is a lattice vector's.", "r²SCAN can make the gap of an oxide of Zn far too narrow and the electrons' response too large, as in our tests it made ZnO's d₃₃ three times what Zu et al. (arXiv:2304.14532) measured.", "The remaining notes are on the crystal's structure and ground state.", "A real form can lie above another if it is made at high pressure or temperature. DFT can also misrank two forms, as r²SCAN puts rutile above anatase, and hcp Co above bcc.", "The gap in r²SCAN is typically 20 to 30% too narrow, by our tests."], "caution": "Some of these results are doubtful; see the notes after them.", "values": {"powder_d_pm_per_V": 0.04, "largest_d_with_pump_and_harmonic_polarised_alike_pm_per_V": 0.06, "light_polarised_for_that_d": "along [111]", "d_pm_per_V": {"d14": -0.05}, "refractive_index": 1.412, "miller_ratio_pm_per_V": 0.045}, "measured": ["Measured on ZnSO4 (zinkosite, Pnma): refractive index 1.669 (at 589 nm).", "Measured on ZnSO4 (zincosite): refractive index 1.669 (at 589 nm).", "Measured on ZnSO4 (Pnma): refractive index 1.658 (298 K)."], "structure": {"cell": {"a": 7.789}, "sites": [["Zn", "4a", 0, 0, 0], ["S", "4c", 0.25, 0.25, 0.25], ["O", "16e", 0.1414, 0.1414, 0.1414]], "relaxed_in": "r²SCAN", "starting_structure": "a calculated one from the Materials Project"}, "ground_state": {"method": "r²SCAN", "program": "dft", "energy_above_hull_meV_per_atom": 97, "magnetic_order": "none"}, "notes_on_the_results": {"notes": ["A vibration at Γ is imaginary, at 123i cm⁻¹, so in r²SCAN the crystal would distort, unless zero-point motion or heat holds it. The values are for the structure as it stands.", "The remaining notes are on the crystal's structure and ground state.", "The crystal lies 97 meV per atom above another structure of this formula, one built by analogy with a form of MgSO₄, in space group Cmcm.", "Another structure of this formula, a measured one (COD 9009831) in space group Pnma, lies 94 meV per atom below the crystal."]}, "run_times": {"this_property": ["r²SCAN DFPT Raman tensors and χ⁽²⁾ with their ground state (6 atoms, 3×3×3 k-mesh, 4×4×4 k-mesh for the density and further k-points of its own for the field's response): 14 s on 16 vCPUs (AMD EPYC)."]}}